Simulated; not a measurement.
{"formula": "Cs2Pb3F8", "space_group": "C2/m", "property": "effective masses", "method": {"name": "r²SCAN without spin–orbit coupling or phonons, as the bare bands' conductivity masses, averaged over each edge's carriers at 300 K", "program": "The DFT code and BoltzTraP2 26.3.1"}, "notes": ["A carrier's mass is the harmonic mean over directions.", "The distance to the next band is the least at one k-point, among the states within 0.1 eV of the edge.", "Spin–orbit coupling on its heavy atoms can change the masses markedly.", "Values are capped at 50 mₑ. A heavier mass is only rough, and the interpolation's noise can make it far too light.", "Coordinates of k are in the reciprocal axes of the conventional cell.", "The remaining notes are on the crystal's structure and ground state.", "Without spin–orbit coupling, the gap in r²SCAN of a halide of Tl or Pb is typically about 10% too narrow.", "With spin–orbit coupling a gap in r²SCAN is usually too narrow, so it needn't be nearer the real one than the gap without."], "caution": "Some of these results are doubtful; see the notes after them.", "values": {"electron_mass_mₑ": 0.74, "electron_masses_by_direction_mₑ": {"along b": 0.59, "at 15° from [10−1]": 0.74, "at 26° from [101]": 0.99}, "electron_density_of_states_mass_mₑ": 0.74, "effective_density_of_conduction_states_at_300_K_per_cm3": 1.6e+19, "conduction_bottom_at": "zone-boundary point k = (1, 0, 0)", "distance_to_the_next_conduction_band_eV": 1.47, "hole_mass_mₑ": 3.9, "hole_masses_by_direction_mₑ": {"along c": 1.9, "along b": 4.6, "normal to the bc plane": "over 50"}, "hole_density_of_states_mass_mₑ": 7.0, "effective_density_of_valence_states_at_300_K_per_cm3": 4.7e+20, "valence_top_at": "zone-boundary point k = (0.5, 0.5, 0)", "distance_to_the_next_valence_band_eV": 0.1}, "structure": {"cell": {"a": 13.886, "b": 7.781, "c": 6.537, "beta": 111.18}, "sites": [["Cs", "4i", 0.2817, 0, 0.8393], ["Pb", "2a", 0, 0, 0], ["Pb", "4h", 0, 0.2589, 0.5], ["F", "4i", 0.0932, 0, 0.4055], ["F", "4i", 0.4008, 0, 0.5409], ["F", "8j", 0.1017, 0.2129, 0.8878]], "relaxed_in": "r²SCAN", "starting_structure": "a calculated one from the Alexandria database"}, "ground_state": {"method": "r²SCAN", "program": "dft", "energy_above_hull_meV_per_atom": 76, "magnetic_order": "none"}, "notes_on_the_results": {"notes": ["Holes, whose edge lies at the zone-boundary point k = (0.5, 0.5, 0): 1.86 mₑ along c, 4.59 along b and 230 normal to the bc plane, with a harmonic mean of 3.94. Their density-of-states mass, with all bands and valleys, is 7.01 mₑ. At the edge's own wavevector, the next band lies 0.58 eV lower. Among the states within 0.1 eV of the edge, that vertical distance falls to about 0.10 eV."], "on_the_method": {"known_error": "We have no test on bands as narrow as its holes', whose masses depend strongly on the functional, and whose real carriers often hop as small polarons."}}, "run_times": {"this_property": ["r²SCAN single point with band energies, 5 runs (13 atoms, 30 k-points): from 5 s (bands at 159 k-points) to 21 s (bands at 320 k-points) on 16 vCPUs, summing to 69 s.", "r²SCAN single point with band energies (13 atoms, 30 k-points, bands at 1 k-point): 12 s on 4 vCPUs (Intel Xeon).", "BoltzTraP2, band interpolation and Boltzmann transport (13 atoms, 3 bands, 456 irreducible k-points): 4 s on 4 vCPUs (Intel Xeon).", "Together these used 19 vCPU-minutes."]}}